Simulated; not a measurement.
{"formula": "Ag2FeSiS4", "space_group": "Pc", "property": "surface energy and band edges", "of": {"face": "(0 0 1)", "terminations": ["AgSiS, with S at 0.18 Å beneath it as cut", "S, with AgFe at 0.17 Å, S at 0.39 Å and S at 2.01 Å beneath it as cut"]}, "method": {"name": "r²SCAN on a slab", "program": "dft"}, "notes": ["The cut breaks 4.7 Ag–S (2.54 to 2.57 Å), 2.4 Fe–S (2.32 Å) and 2.4 Si–S (2.14 Å) bonds per nm², for the two new faces together.", "The slab's two sides differ, so its energy and stress are their means, and any pair of numbers is in the order of the terminations.", "The slab is bare and stoichiometric. A learned potential (PET-OMat) chose its cut and starting positions, from which r²SCAN relaxed it, with its middle held.", "The remaining notes are on the crystal's structure and ground state.", "r²SCAN can choose the wrong magnetic order, or give one to a crystal that really has none."], "caution": "Some of these results are doubtful; see the notes after them.", "structure": {"cell": {"a": 6.437, "b": 6.606, "c": 10.09, "beta": 129.03}, "sites": [["Ag", "2a", 0, 0.1491, 0], ["Ag", "2a", 0.2367, 0.3215, 0.7456], ["Fe", "2a", 0.7462, 0.3177, 0.2402], ["Si", "2a", 0.5014, 0.1857, 0.4941], ["S", "2a", 0.153, 0.1982, 0.4773], ["S", "2a", 0.4119, 0.3169, 0.2699], ["S", "2a", 0.6131, 0.1238, 0.0068], ["S", "2a", 0.8217, 0.3407, 0.7207]], "relaxed_in": "r²SCAN", "starting_structure": "a calculated one from the Materials Project", "slab": {"atoms": 96, "thickness_A": 23.5, "surface_cell": {"a": 6.61, "b": 12.87, "gamma": 90.0}}}, "values": {"mean_surface_energy_J_per_m2": null, "ionisation_energy_eV": null, "electron_affinity_eV": null}, "ground_state": {"method": "r²SCAN", "program": "dft", "energy_above_hull_meV_per_atom": 6, "magnetic_order": "antiferromagnetic"}, "notes_on_the_results": {"notes": ["The slab, or the cell that it's set against, may not have kept the crystal's state of spins and orbitals, since the slab has under a quarter of that cell's gap. So its figures are unreliable, and none is given as a value.", "The remaining notes are on the crystal's structure and ground state.", "Without a U, the gap in r²SCAN of a compound with moments on an open d shell can be several times too narrow."], "on_the_method": {"known_error": "None applies, since it gives no value."}}, "run_times": {"this_property": ["The learned potential PET-OMat, first guess at the structure, which DFT may not use (32 atoms): 9 s on 4 vCPUs (AMD EPYC).", "The learned potential PET-OMat, screening and relaxations of candidate slabs, 4 runs: from 1.7 min (at most 96 atoms, 1 face) to 7.6 min (at most 195 atoms, 7 faces) on 16 vCPUs (AMD EPYC), summing to 17 min.", "r²SCAN single point, 18 runs (spin-polarised): from 41 s (32 atoms, 54 k-points) to 16 min (128 atoms, 9 k-points, cell with vacuum) on 16 vCPUs (AMD EPYC), summing to 93 min.", "r²SCAN single point, 7 runs (spin-polarised, cell with vacuum): from 7.7 min (128 atoms, 9 k-points) to 78 min (128 atoms, 25 k-points) on 32 vCPUs, summing to 2.4 h.", "r²SCAN relaxation in a fixed cell, 8 runs (spin-polarised, cell with vacuum): from 2.6 min (64 atoms, 8 k-points, 5 steps) to 7.5 min (96 atoms, 9 k-points, 5 steps) on 16 vCPUs (AMD EPYC), summing to 39 min.", "r²SCAN relaxation in a fixed cell, 2 runs (96 atoms, 18 k-points, spin-polarised, cell with vacuum, 6 steps): 7.3 to 8.8 min each on 32 vCPUs (AMD EPYC).", "r²SCAN single point with band energies (128 atoms, 9 k-points, bands at 14 k-points, spin-polarised, cell with vacuum): 14 min on 32 vCPUs (AMD EPYC).", "r²SCAN single point with band energies, 3 runs (spin-polarised): from 17 s (32 atoms, 12 k-points, bands at 1 k-point) to 6.8 min (96 atoms, 9 k-points, bands at 14 k-points, cell with vacuum) on 16 vCPUs (AMD EPYC), summing to 7.7 min.", "HSE06 single point with band energies (32 atoms, 12 k-points, bands at 4 k-points, spin-polarised): 2.0 min on 32 vCPUs (AMD EPYC).", "HSE06 single point, out of memory (96 atoms, 4 k-points, spin-polarised, cell with vacuum): 24 s on 16 vCPUs (AMD EPYC).", "HSE06 single point (64 atoms, 4 k-points, spin-polarised, cell with vacuum): 2.1 h on 32 vCPUs (AMD EPYC).", "HSE06 single point, unfinished, 2 runs (64 atoms, 8 k-points, spin-polarised, cell with vacuum): 5.0 h each on 32 vCPUs (AMD EPYC).", "HSE06 single point, with its SCF unconverged (64 atoms, 8 k-points, spin-polarised, cell with vacuum): 16 min on 32 vCPUs (AMD EPYC).", "Together these used 532 vCPU-hours.", "These runs were for 5 cuts of its faces together."]}}